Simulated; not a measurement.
{"subject": "Diffusion of one Sb adatom on bare anatase TiO₂(101)", "series": ["Adatoms on bare anatase TiO₂(101), in which the adatom changes", "Sb adatoms on bare faces of compounds and semiconductors, in which the substrate changes"], "substrate": "The cell has Ti₄₈O₉₆ and one adatom, in 11.33 × 10.25 Å at 90°, and is 28.3 Å high. The slab was cut from the bulk crystal, with 4 corrugated layers, of which the lowest is held. Its back is bare. Its lattice constants are r²SCAN+rVV10's. The clean slab was relaxed in each semilocal method, also from one random shake, which found nothing lower by over 0.02 eV.", "method": {"r²SCAN+rVV10": "Plane-wave PAW in the DFT code, with a cutoff of 570 eV (the middle of a smooth one), 2 × 2 k-points shifted off Γ, Gaussian smearing of 0.01 eV extrapolated to zero, and a dipole correction. Spin is collinear, with a free moment. Each site and saddle is converged to 0.03 eV/Å on DFT's own forces, and each saddle's DFT curvature along its path is negative or nearly zero, unless a doubt says otherwise. Forces had an SCF tolerance of 1e-6 eV an atom, which is looser than the default. Each energy had the default, and the program's search for lower electronic states.", "rev-vdW-DF2": "Converged in the same way in the same cell, with a cutoff of 510 eV. Its points began at r²SCAN+rVV10's, and it had no search of its own for other sites or paths.", "PBEsol": "Converged in the same way in the same cell, with a cutoff of 510 eV. Its points began at r²SCAN+rVV10's, and it had no search of its own for other sites or paths.", "HSE06+D3(BJ)": "Single points on r²SCAN+rVV10's structures, at 510 eV, with the search for lower electronic states. D3 has its published weights, under which its coefficients can jump along a path, so the barriers are HSE06's without it. Only each route's highest saddle was repeated.", "search": "The learned potential PET-MAD-S v1.6.0 and then PET-OMat-S v1.0.0, corrected to this case's 255 r²SCAN+rVV10 points, proposed the structures. From 14 unlike places it found 12 sites and traced 35 paths between sites. Exchange with the surface's atoms isn't covered. Every energy here is DFT's, but which sites a saddle joins, and the stability of each point in other directions, rest on that corrected potential. Routes that stop at a minimum beneath the surface weren't sought.", "left_out": "The energies have no zero-point or thermal part, and no spin–orbit coupling. The cell is neutral, and the surface has no defects but those named."}, "known_errors": ["Against 87 measured barriers on flat faces, mostly of metals, r²SCAN+rVV10's median error is 26% (0.08 eV), more often too high than too low, which misses our mark of 20%. Between cases that share an adatom or a substrate and differ by over 0.1 eV, it has the right order in 169 of 186 pairs, with a mean error of 47% of the mean difference. The measurements have errors too, and those of different laboratories sometimes differ severalfold. Only 9 of them aren't on metals (Ge(001), Si(001), TiO2(110), graphene), and there the median error is 31% (0.09 eV), or 26% in PBEsol.", "Against 26 measured adsorption energies of metal atoms, nearly all on metals, r²SCAN+rVV10's median error is 26% (0.53 eV; always guessing the measured median gives 15%), and it binds too strongly in 21. That misses our mark of 10%.", "A harder search from other starts, begun on another potential, was made for 19 random cases of this sort (4 slower ones, on the less symmetric faces above all, had not ended, and may do worse). It changed 1 of 18 barriers by over 0.03 eV (+0.12 eV), and 3 more had a value in only one of the searches. Rearranged structures are only met by chance, and it met one over 0.1 eV below the usual search's lowest in 4 of those cases. In one its lowest site was 0.1 eV (3%) lower.", "Thicker or wider slabs of this sort weren't tried with an adatom."], "meanings": "An adsorption energy is from the clean slab and the free atom, and is negative where the atom binds. A barrier for hopping is the highest saddle on the lowest route that was found from the adatom's lowest site to a copy of it, less that site's energy. A structure counts as rearranged, and not as a site, if an atom of the slab has left its place, or if the adatom lies over 2 Å below where it would touch the slab from above (by covalent radii).", "energies_eV": {"adsorption energy": {"r²SCAN+rVV10": -0.937, "rev-vdW-DF2": -1.067, "PBEsol": -1.063, "HSE06+D3(BJ)": -1.089}}, "not_found": ["r²SCAN+rVV10 has no barrier for hopping in the easiest direction, as its search ended with no route whose site and highest saddle it had both matched to converged ones."], "agreement_between_methods": ["The adsorption energy spans 0.152 eV among these 4 methods, or 15% of their mean size.", "They agree on the sign of each energy that more than one of them gives."], "sites_and_saddles_in_r²SCAN+rVV10": {"lowest site": {"nearest_neighbours_A": "1 O at 2.01, 1 Ti at 2.77", "height_over_the_clean_slab's_outermost_atom_A": 1.85, "most_displaced_atom_of_the_slab": "O, by 0.21 Å", "adatom's_Bader_charge_e": 0.44, "adatom's_Hirshfeld_moment_muB": 0.89, "cell's_moment_muB": 1.0, "highest_filled_and_lowest_empty_level_at_the_sampled_k_points_from_the_vacuum_eV": {"r²SCAN+rVV10": [-5.36, -4.51], "HSE06+D3(BJ)": [-5.62, -4.09]}, "atoms_around_the_adatom_A": "Sb 0.00 0.00 0.00; O 0.00 1.06 -1.71; Ti 0.00 -0.83 -2.64; O 1.91 -1.20 -2.55; O -1.92 -1.20 -2.55; Ti 0.00 2.05 -3.28; O 0.00 0.33 -4.15; O 0.00 -2.65 -3.25"}}, "clean_surface": {"band_edges_on_a_Γ_centred_2x2_mesh_from_the_vacuum_eV": {"r²SCAN+rVV10": [-7.74, -4.99], "HSE06+D3(BJ)": [-8.47, -4.58]}, "the_same_at_the_k_points_of_the_adatom's_runs,_which_can_miss_the_edges": {"r²SCAN+rVV10": [-7.77, -4.86], "HSE06+D3(BJ)": [-8.5, -4.44]}}, "free_atom": {"moment_muB": {"r²SCAN+rVV10": 3.0, "rev-vdW-DF2": 3.0, "PBEsol": 3.0, "HSE06+D3(BJ)": 3.0}}, "run_times": ["r²SCAN+rVV10 relaxation of a clean slab (144 atoms): 575 s on 16 vCPUs (Intel Xeon).", "search for sites and paths on the learned potential PET-MAD-S v1.6.0 (145 atoms): 742 s on 16 vCPUs (Intel Xeon).", "r²SCAN+rVV10 single points that steer the search in the DFT code, 13 runs (145 atoms): 262 to 2,679 s each on 16 vCPUs (AMD EPYC, Intel Xeon).", "search for sites and paths on the learned potential PET-OMat-S v1.0.0, corrected to the DFT points so far, 10 runs (145 atoms): 4,199 to 20,268 s each on 16 vCPUs (AMD EPYC, Intel Xeon).", "r²SCAN+rVV10 single points that steer the search in the DFT code, 27 runs (145 atoms): 18 to 46 s each on one H100.", "r²SCAN+rVV10 points that settle a minimum, and its search for lower states, in the DFT code, 7 runs (145 atoms): 57 to 152 s each on one H100.", "r²SCAN+rVV10 points that settle a saddle, and its search for lower states, in the DFT code, 18 runs (145 atoms): 61 to 421 s each on one H100.", "r²SCAN+rVV10 single point of a clean slab, with the search for lower states, in the DFT code (144 atoms): 631 s on 16 vCPUs (Intel Xeon).", "r²SCAN+rVV10 states of a free atom in the DFT code (1 atoms): 58 s on 8 vCPUs (AMD EPYC).", "r²SCAN+rVV10 single point of a clean slab, for its band edges, in the DFT code (144 atoms): 10 s on one H200.", "rev-vdW-DF2 relaxation of a clean slab, 2 runs (144 atoms): 95 to 493 s each on 16 vCPUs (AMD EPYC 9755, Intel Xeon).", "rev-vdW-DF2 single point of a clean slab, with the search for lower states, in the DFT code (144 atoms): 409 s on 16 vCPUs (Intel Xeon).", "rev-vdW-DF2 states of a free atom in the DFT code (1 atoms): 109 s on 8 vCPUs (Intel Xeon).", "rev-vdW-DF2 points that settle a minimum, and its search for lower states, in the DFT code (145 atoms): 45 s on one H100.", "PBEsol relaxation of a clean slab, 2 runs (144 atoms): 51 to 389 s each on 16 vCPUs (AMD EPYC 9755).", "PBEsol single point of a clean slab, with the search for lower states, in the DFT code (144 atoms): 182 s on 16 vCPUs (Intel Xeon 6975P-C).", "PBEsol states of a free atom in the DFT code (1 atoms): 46 s on 8 vCPUs (Intel Xeon).", "PBEsol points that settle a minimum, and its search for lower states, in the DFT code (145 atoms): 40 s on one H100.", "HSE06+D3(BJ) single point of a clean slab, with the search for lower states, in the DFT code (144 atoms): 79 s on one H100.", "HSE06+D3(BJ) states of a free atom in the DFT code (1 atoms): 38 s on 8 vCPUs (Intel Xeon).", "HSE06+D3(BJ) single point of a clean slab, for its band edges, in the DFT code (144 atoms): 15 s on one H100.", "HSE06+D3(BJ) single points, with the search for lower states, in the DFT code (145 atoms): 86 s on one H100."]}